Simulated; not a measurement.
{"formula": "CdTe", "crystal": "CdTe", "space_group": "F-43m", "property": "the lattice thermal conductivity of a pure crystal", "method": {"programs": "VASP 6.6.1 for the forces, phono3py 4.13 for three-phonon scattering and the Boltzmann equation, FourPhonon 1.3 for four-phonon scattering, and our own scripts for the sum over the three lowest branches, isotope scattering (by Tamura's formula), relaxations and force constants", "steps": ["The pure crystal was relaxed in each method, at 0 K and with no thermal expansion. HSE06's was relaxed in r²SCAN with the hybrid's change in the forces and stress added, as found in a supercell of 64 atoms.", "Its harmonic force constants come from moving each atom by ±0.02 Å, in r²SCAN in a supercell of 216 atoms. HSE06's and PBEsol's are those, plus the method's own difference from r²SCAN in 64 atoms. Each supercell has one k-point, away from Γ, and a cutoff of 420 eV. The dipoles' long-range part has VASP's Born charges in PBEsol, and the electronic permittivity in r²SCAN from our DFT code. It's multiplied by 0.98 in HSE06 and 0.83 in PBEsol, as fitted to their distant force constants.", "Its third- and fourth-order constants were fitted to the forces in small, randomly shaken supercells, in r²SCAN and in PBEsol. HSE06 has no fit of its own. It takes r²SCAN's, with the third order multiplied by 1.01, the ratio of the two methods' cubic forces in one shaken supercell.", "The conductivity is the lattice's alone, with three-phonon, four-phonon and natural isotope scattering, and is a mean over directions unless one is named. Relaxation times were summed over a mesh of 29,791 wavevectors, except in the three lowest branches, which our own script summed over 6,000 distinct ones that crowd towards Γ. There the three- and four-phonon rates are interpolated, with the three-phonon ones near Γ calculated on meshes two and four times as fine. For longer waves than were calculated, both are taken to fall as the square of the frequency. What the full solution of the Boltzmann equation adds to the relaxation times' result was taken from a mesh of 9,261 wavevectors, and the tunnelling between branches was added."], "known_error": "Against measurements on 12 pure diamond, zincblende and wurtzite crystals at 300 K, the conductivity is typically off by 6% in r²SCAN, 7% in HSE06 and 8% in PBEsol, and ten are within 20% in every method. CdTe and ZnTe are 22 to 64% too high, though those samples conduct about a quarter less than handbooks give. No oxide, and no other structure, was among them. "}, "results": {"r²SCAN": {"mean_conductivity_W_per_m_K": {"200 K": 10.6, "300 K": 6.35, "400 K": 4.39, "600 K": 2.54}, "at_300_K_W_per_m_K": {"with no isotope scattering": 6.47, "with boundaries that limit free paths to 20 nm": 1.38, "with boundaries that limit free paths to 100 nm": 2.65, "with boundaries that limit free paths to 1000 nm": 4.66}, "below_which_10_50_and_90_percent_of_the_heat_is_carried_by_relaxation_times_at_300_K": {"frequency_THz": [0.14, 0.71, 1.7], "free_path_nm": [9.6, 190]}, "highest_phonon_THz": 4.84, "the_three_speeds_of_sound_averaged_over_directions_km_per_s": [1.53, 1.85, 3.28]}, "HSE06": {"mean_conductivity_W_per_m_K": {"200 K": 11.2, "300 K": 6.84, "400 K": 4.78, "600 K": 2.85}, "at_300_K_W_per_m_K": {"with no isotope scattering": 6.97, "with boundaries that limit free paths to 20 nm": 1.46, "with boundaries that limit free paths to 100 nm": 2.85, "with boundaries that limit free paths to 1000 nm": 5.04}, "below_which_10_50_and_90_percent_of_the_heat_is_carried_by_relaxation_times_at_300_K": {"frequency_THz": [0.15, 0.74, 1.8], "free_path_nm": [11, 200]}, "highest_phonon_THz": 4.83, "the_three_speeds_of_sound_averaged_over_directions_km_per_s": [1.56, 1.88, 3.28]}, "PBEsol": {"mean_conductivity_W_per_m_K": {"200 K": 10.9, "300 K": 6.41, "400 K": 4.38, "600 K": 2.5}, "at_300_K_W_per_m_K": {"with no isotope scattering": 6.55, "with boundaries that limit free paths to 20 nm": 1.38, "with boundaries that limit free paths to 100 nm": 2.62, "with boundaries that limit free paths to 1000 nm": 4.65}, "below_which_10_50_and_90_percent_of_the_heat_is_carried_by_relaxation_times_at_300_K": {"frequency_THz": [0.14, 0.7, 1.6], "free_path_nm": [8.2, 200]}, "highest_phonon_THz": 4.87, "the_three_speeds_of_sound_averaged_over_directions_km_per_s": [1.49, 1.81, 3.26]}}, "structure": {"cell_in_Å": {"r²SCAN": {"a": 6.561}, "HSE06": {"a": 6.56}, "PBEsol": {"a": 6.495}}, "sites_in_r²SCAN": [["Cd", "4a", 0.0, 0.0, 0.0], ["Te", "4c", 0.25, 0.25, 0.25]], "starting_structure": "a measured one from the Crystallography Open Database"}, "run_times": ["r²SCAN relaxation of the host in VASP (2 atoms): 156 s on 16 vCPUs (AMD EPYC).", "r²SCAN single point of the host's supercell in VASP, 10 runs (64 to 216 atoms): 90 to 3,989 s each on 32 vCPUs (AMD EPYC, Intel Xeon).", "r²SCAN force constants of the host in VASP, 2 runs (216 atoms): 8,576 to 8,643 s each on 32 vCPUs (AMD EPYC).", "the choice of shaken supercells: 2 s on 4 vCPUs (AMD EPYC).", "r²SCAN forces in a shaken supercell of the host in VASP, 38 runs (16 to 32 atoms): 189 to 2,415 s each on 16 vCPUs (AMD EPYC).", "PBEsol relaxation of the host in VASP (2 atoms): 58 s on 16 vCPUs (AMD EPYC).", "PBEsol Born charges of the host in VASP (2 atoms): 319 s on 32 vCPUs (AMD EPYC).", "the fit of the host's anharmonic force constants, 2 runs: 3 to 5 s each on 16 vCPUs (AMD EPYC).", "three-phonon and isotope scattering in phono3py, 3 runs: 514 to 661 s each on 16 vCPUs (AMD EPYC, Intel Xeon).", "four-phonon scattering in FourPhonon, 12 runs: 17 to 24 s each on 16 vCPUs (AMD EPYC, Intel Xeon).", "three-phonon scattering near Γ, on finer meshes, in phono3py, 9 runs: 77 to 203 s each on 16 vCPUs (AMD EPYC, Intel Xeon).", "the pure crystal's Boltzmann equation in phono3py, 3 runs: 197 to 199 s each on 16 vCPUs (AMD EPYC).", "HSE06 single point of the host's supercell in VASP, 7 runs (64 atoms): 699 to 1,311 s each on 32 vCPUs (AMD EPYC, Intel Xeon).", "r²SCAN relaxation of the host, with the hybrid's change in its forces and stress added, in VASP, 2 runs (2 atoms): 73 to 134 s each on 16 vCPUs (AMD EPYC).", "HSE06 force constants of the host in VASP, 2 runs (64 atoms): 2,652 to 2,729 s each on 32 vCPUs (AMD EPYC).", "r²SCAN force constants of the host in VASP, 2 runs (64 atoms): 898 to 1,030 s each on 16 vCPUs (AMD EPYC).", "PBEsol single point of the host's supercell in VASP, 3 runs (64 atoms): 66 to 100 s each on 32 vCPUs (AMD EPYC).", "PBEsol force constants of the host in VASP, 2 runs (64 atoms): 416 to 448 s each on 16 vCPUs (AMD EPYC).", "PBEsol forces in a shaken supercell of the host in VASP, 38 runs (16 to 32 atoms): 74 to 1,231 s each on 16 vCPUs (AMD EPYC)."]}